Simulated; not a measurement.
{"material": "P2₁3 PtAl(100) on Pm-3m MgAg(100)", "family": "joints between two conductors", "design": {"substrate": "MgAg", "film": "PtAl", "fit": 1}, "method": "One abrupt interface between two stoichiometric slabs in vacuum, at 0 K, with the film strained to the substrate. Indices are on the axes of each space group's standard setting. Each crystal was relaxed beforehand in r²SCAN+rVV10 in VASP. The learned potential PET-MAD ranked its faces and endings, and with D3 chose the arrangement, and but for magnetic metals and some other magnets set the film's thinning and inner displacements and each slab's far face, which DFT holds as they are. r²SCAN+rVV10 in our DFT code (PAW, 480 eV, dipole correction) relaxed up to 6 Å on each side of the interface, and the same atoms of each slab alone, for up to three pairs of endings. The values are those of the pair with the highest work of separation less the cost of its two cuts, which is the potential's less what the bare slabs gain in DFT.", "check_against_measurements": {"summary": "The works were compared with published values for 30 pairs. The 6 pairs of solid elements, whose values rest on estimated surface energies, were 0.27 J/m² off (root mean square), but the 24 of a metal on a carbide, nitride or boride, mostly measured as liquid drops and then raised by 28% (the median by which the solid metals' calculated surface energies exceed their liquids' measured surface tensions), were 1.3 J/m² too high on average, and their differences hardly beat predicting none (1.15 against 1.26 J/m²). The work functions of 41 faces, nearly all of elements, were 0.31 eV off, and 0.11 eV too low on average. Works between other compounds, and the distance, are unchecked. About a fifth of the library was added after this comparison: most of its magnets, ordered alloys and semimetals, every crystal of over 24 atoms, and those with Pr, Nd or a noble gas.", "properties": {"work of separation": {"bar": "missed, with an error in a change of 1.18 J/m², against a bar of 0.45 and 1.44 for predicting no change", "least_change_taken_as_resolved": "1.45 J/m²"}, "contact potential": {"bar": "missed, with an error in a change of 0.41 eV, against a bar of 0.30 and 0.82 for predicting no change", "least_change_taken_as_resolved": "0.45 eV"}}}, "warnings": ["Nothing tests how far the two crystals would react in time, or whether this interface could be grown. Other faces, endings or oxygen contents can give very different values."], "substrate": {"formula": "MgAg", "space_group": "Pm-3m", "lattice_lengths_A": [3.286, 3.286, 3.286], "face": "(100)", "cells_in_the_ending": 1, "outer_planes_before_relaxing": "Ag, Mg at 1.6 Å", "on_the_relaxed_bare_face": "each element's outermost atom lies at a depth of 0.0 Å for Ag and 1.5 Å for Mg", "bare_work_function_eV": 4.25}, "film": {"formula": "PtAl", "space_group": "P2_13", "lattice_lengths_A": [4.869, 4.869, 4.869], "face": "(100)", "cells_in_the_ending": 1, "outer_planes_before_relaxing": "PtAl, PtAl at 0.9 Å, PtAl at 2.4 Å", "on_the_relaxed_bare_face": "each element's outermost atom lies at a depth of 0.0 Å for Al and 0.0 Å for Pt", "note": "The lattice lengths are the unstrained crystal's, and the bare levels the strained film's.", "bare_work_function_eV": 4.6}, "fit": "4 cells of PtAl(100) on 9 of MgAg(100), with [001] along [010], in 97.2 Å² and 152 atoms; the film is strained by +1.2% and +1.2% in the plane and −0.9% along its normal", "values": {"work_of_separation_J_per_m2": 2.2, "shortest_distance_across_A": 2.52, "contact_potential_eV": 0.35}, "standard_errors": {}, "definitions": {"work_of_separation_J_per_m2": "The energy to part the interface into two relaxed slabs, with the film still strained.", "shortest_distance_across_A": "The shortest distance between an atom of the substrate and one of the film.", "contact_potential_eV": "The film's work function less the substrate's, on the bare faces that join."}, "search": ["the learned potential PET-MAD, with D3's dispersion, relaxed 32 placings of 2 pairs of endings, and has a work of separation of 2.42 J/m² for this one", "MgAg ends, before relaxing and in one cell of its face, in Ag, Mg at 1.6 Å", "PtAl ends, before relaxing and in one cell of its face, in PtAl, PtAl at 0.9 Å, PtAl at 2.4 Å", "PtAl is chiral, and the search may have laid it in either hand"], "other_endings": ["in the same DFT with MgAg ending in Mg, Ag at 1.6 Å, which ranks 0.11 J/m² behind: contact potential +1.10 eV and work of separation 2.10 J/m², with a bare work function of 3.50 eV for MgAg and Pt–Mg nearest across (its joined cell's furthest atom, of Mg, moved 0.49 Å)"], "bonding": "shortest distance across 2.52 Å (Al–Ag, the film's atom first); contacts within 1.17 times their covalent radii and 0.7 Å of both atoms' shortest: Al–Ag 13.4 per nm² at 2.52–3.06 Å, Pt–Ag 15.4 per nm² at 2.61–3.25 Å, Pt–Mg 2.1 per nm² at 2.91–2.97 Å", "structure": {"cell_A": [[9.857, 0.0, 0.0], [0.0, 9.857, 0.0], [0.0, 0.0, 38.4]], "symbols": "Mg Ag Mg Ag Mg Ag Mg Ag Mg Ag Mg Ag Mg Ag Mg Ag Mg Ag Mg Ag Mg Ag Mg Ag Mg Ag Mg Ag Mg Ag Mg Ag Mg Ag Mg Ag Mg Ag Mg Ag Mg Ag Mg Ag Mg Ag Mg Ag Mg Ag Mg Ag Mg Ag Mg Ag Mg Ag Mg Ag Mg Ag Mg Ag Mg Ag Mg Ag Mg Ag Mg Ag Pt Al Al Pt Pt Al Al Pt Pt Al Al Pt Pt Al Al Pt Pt Al Al Pt Pt Al Al Pt Pt Al Al Pt Pt Al Al Pt Pt Al Al Pt Pt Al Al Pt Pt Al Al Pt Pt Al Al Pt Pt Al Al Pt Pt Al Al Pt Pt Al Al Pt Pt Al Al Pt Pt Al Al Pt Pt Al Al Pt Pt Al Al Pt Pt Al Al Pt", "substrate_atoms": 72, "positions_from_the_learned_potential_A": [[9.86, 9.86, 7.41], [1.64, 1.64, 8.95], [0.0, 9.86, 10.62], [1.64, 1.64, 12.22], [0.0, 0.0, 13.86], [1.85, 1.74, 15.74], [0.08, 9.84, 16.91], [1.28, 1.4, 18.91], [9.86, 3.29, 7.41], [1.64, 4.93, 8.95], [0.0, 3.29, 10.62], [1.64, 4.93, 12.22], [0.0, 3.29, 13.86], [1.8, 4.83, 15.67], [0.01, 3.26, 17.18], [1.1, 5.24, 18.89], [9.86, 6.57, 7.41], [1.64, 8.22, 8.95], [0.0, 6.57, 10.62], [1.64, 8.21, 12.22], [0.0, 6.57, 13.86], [1.82, 8.24, 15.54], [0.08, 6.63, 16.84], [1.21, 8.19, 18.88], [3.29, 9.86, 7.41], [4.93, 1.64, 8.95], [3.29, 9.86, 10.62], [4.93, 1.64, 12.22], [3.29, 0.0, 13.86], [4.76, 1.73, 15.7], [3.3, 9.8, 17.58], [5.45, 1.24, 18.89], [3.29, 3.29, 7.41], [4.93, 4.93, 8.95], [3.29, 3.29, 10.62], [4.93, 4.93, 12.22], [3.29, 3.29, 13.86], [4.78, 4.83, 15.64], [3.3, 3.39, 17.88], [5.4, 5.25, 18.96], [3.29, 6.57, 7.41], [4.93, 8.22, 8.95], [3.29, 6.57, 10.62], [4.93, 8.21, 12.22], [3.29, 6.57, 13.86], [4.74, 8.23, 15.51], [3.3, 6.57, 17.47], [5.4, 8.23, 18.9], [6.57, 9.86, 7.41], [8.21, 1.64, 8.95], [6.57, 9.86, 10.62], [8.21, 1.64, 12.22], [6.57, 0.0, 13.86], [8.2, 1.69, 15.46], [6.52, 9.79, 16.83], [8.21, 1.4, 18.42], [6.57, 3.29, 7.41], [8.21, 4.93, 8.95], [6.57, 3.29, 10.62], [8.21, 4.93, 12.22], [6.57, 3.29, 13.86], [8.21, 4.88, 15.41], [6.53, 3.28, 17.2], [8.2, 5.18, 18.25], [6.57, 6.57, 7.41], [8.21, 8.22, 8.95], [6.57, 6.57, 10.62], [8.21, 8.21, 12.22], [6.57, 6.57, 13.86], [8.23, 8.22, 15.36], [6.47, 6.62, 16.85], [8.21, 8.18, 18.3], [1.47, 6.92, 30.95], [0.6, 4.51, 30.99], [8.89, 6.9, 30.3], [3.05, 4.42, 30.21], [0.56, 8.45, 28.61], [1.52, 5.96, 28.67], [3.04, 8.46, 27.8], [8.91, 6.01, 27.79], [1.53, 6.93, 26.28], [0.59, 4.48, 26.28], [8.92, 6.96, 25.4], [3.04, 4.48, 25.39], [0.59, 8.46, 23.87], [1.52, 6.0, 23.88], [3.04, 8.47, 22.93], [8.93, 6.02, 23.01], [1.51, 6.92, 21.45], [0.6, 4.46, 21.47], [8.92, 6.95, 20.59], [3.11, 4.46, 20.55], [6.39, 6.92, 30.95], [5.52, 4.51, 30.99], [3.96, 6.9, 30.3], [7.98, 4.42, 30.21], [5.48, 8.45, 28.61], [6.45, 5.96, 28.67], [7.97, 8.46, 27.8], [3.98, 6.01, 27.79], [6.45, 6.93, 26.28], [5.51, 4.48, 26.28], [3.99, 6.95, 25.39], [7.97, 4.49, 25.38], [5.5, 8.46, 23.87], [6.45, 6.01, 23.86], [7.97, 8.44, 22.96], [3.99, 6.01, 22.99], [6.44, 6.93, 21.42], [5.51, 4.44, 21.5], [3.9, 6.95, 20.6], [7.97, 4.46, 20.75], [1.47, 1.99, 30.95], [0.6, 9.44, 30.99], [8.89, 1.97, 30.3], [3.05, 9.35, 30.21], [0.56, 3.52, 28.61], [1.52, 1.03, 28.67], [3.04, 3.53, 27.8], [8.91, 1.08, 27.79], [1.53, 2.0, 26.28], [0.59, 9.41, 26.28], [8.91, 2.01, 25.41], [3.04, 9.39, 25.38], [0.58, 3.54, 23.91], [1.52, 1.05, 23.91], [3.06, 3.56, 23.0], [8.93, 1.04, 23.03], [1.53, 2.05, 21.57], [0.62, 9.42, 21.4], [8.98, 2.13, 20.73], [3.12, 9.49, 20.47], [6.39, 1.99, 30.95], [5.52, 9.44, 30.99], [3.96, 1.97, 30.3], [7.98, 9.35, 30.21], [5.48, 3.52, 28.61], [6.45, 1.03, 28.67], [7.97, 3.53, 27.8], [3.98, 1.08, 27.79], [6.45, 2.0, 26.28], [5.51, 9.41, 26.28], [3.98, 2.01, 25.4], [7.97, 9.39, 25.38], [5.5, 3.53, 23.91], [6.45, 1.05, 23.87], [7.97, 3.49, 23.05], [3.99, 1.05, 23.0], [6.45, 2.01, 21.48], [5.52, 9.41, 21.43], [3.92, 2.11, 20.68], [8.02, 9.48, 20.64]], "relaxed_positions_A": [[9.86, 9.86, 7.41], [1.64, 1.64, 8.95], [0.0, 9.86, 10.62], [1.64, 1.64, 12.22], [0.0, 0.0, 13.86], [1.84, 1.74, 15.73], [0.08, 9.85, 16.93], [1.31, 1.41, 18.93], [9.86, 3.29, 7.41], [1.64, 4.93, 8.95], [0.0, 3.29, 10.62], [1.64, 4.93, 12.22], [0.0, 3.29, 13.86], [1.79, 4.83, 15.64], [0.03, 3.28, 17.2], [1.1, 5.27, 18.94], [9.86, 6.57, 7.41], [1.64, 8.22, 8.95], [0.0, 6.57, 10.62], [1.64, 8.21, 12.22], [0.0, 6.57, 13.86], [1.83, 8.25, 15.57], [0.09, 6.64, 16.85], [1.25, 8.2, 18.89], [3.29, 9.86, 7.41], [4.93, 1.64, 8.95], [3.29, 9.86, 10.62], [4.93, 1.64, 12.22], [3.29, 0.0, 13.86], [4.76, 1.73, 15.69], [3.31, 9.81, 17.59], [5.46, 1.25, 18.93], [3.29, 3.29, 7.41], [4.93, 4.93, 8.95], [3.29, 3.29, 10.62], [4.93, 4.93, 12.22], [3.29, 3.29, 13.86], [4.77, 4.82, 15.63], [3.29, 3.39, 17.9], [5.38, 5.26, 18.98], [3.29, 6.57, 7.41], [4.93, 8.22, 8.95], [3.29, 6.57, 10.62], [4.93, 8.21, 12.22], [3.29, 6.57, 13.86], [4.74, 8.24, 15.53], [3.3, 6.56, 17.45], [5.38, 8.24, 18.91], [6.57, 9.86, 7.41], [8.21, 1.64, 8.95], [6.57, 9.86, 10.62], [8.21, 1.64, 12.22], [6.57, 0.0, 13.86], [8.21, 1.72, 15.49], [6.53, 9.8, 16.84], [8.2, 1.43, 18.45], [6.57, 3.29, 7.41], [8.21, 4.93, 8.95], [6.57, 3.29, 10.62], [8.21, 4.93, 12.22], [6.57, 3.29, 13.86], [8.22, 4.88, 15.43], [6.52, 3.3, 17.2], [8.2, 5.2, 18.27], [6.57, 6.57, 7.41], [8.21, 8.22, 8.95], [6.57, 6.57, 10.62], [8.21, 8.21, 12.22], [6.57, 6.57, 13.86], [8.23, 8.21, 15.38], [6.45, 6.62, 16.86], [8.21, 8.18, 18.33], [1.46, 6.9, 30.97], [0.59, 4.49, 31.02], [8.88, 6.87, 30.32], [3.05, 4.4, 30.24], [0.55, 8.43, 28.64], [1.52, 5.93, 28.7], [3.03, 8.43, 27.82], [8.9, 5.98, 27.81], [1.52, 6.91, 26.31], [0.58, 4.46, 26.3], [8.9, 6.94, 25.42], [3.04, 4.47, 25.43], [0.59, 8.44, 23.89], [1.52, 5.99, 23.89], [3.04, 8.46, 22.96], [8.92, 5.99, 23.04], [1.5, 6.92, 21.48], [0.6, 4.44, 21.48], [8.91, 6.95, 20.61], [3.11, 4.46, 20.6], [6.39, 6.9, 30.97], [5.52, 4.49, 31.02], [3.95, 6.87, 30.32], [7.98, 4.4, 30.24], [5.48, 8.43, 28.64], [6.44, 5.93, 28.7], [7.96, 8.43, 27.82], [3.97, 5.98, 27.81], [6.45, 6.91, 26.31], [5.51, 4.46, 26.3], [3.97, 6.94, 25.42], [7.97, 4.47, 25.42], [5.51, 8.44, 23.9], [6.45, 5.99, 23.87], [7.97, 8.42, 22.98], [3.99, 5.99, 23.02], [6.43, 6.92, 21.45], [5.53, 4.41, 21.51], [3.9, 6.96, 20.64], [7.98, 4.44, 20.77], [1.46, 1.97, 30.97], [0.59, 9.41, 31.02], [8.88, 1.95, 30.32], [3.05, 9.33, 30.24], [0.55, 3.5, 28.64], [1.52, 1.0, 28.7], [3.03, 3.5, 27.82], [8.9, 1.05, 27.81], [1.52, 1.98, 26.31], [0.58, 9.38, 26.3], [8.9, 1.99, 25.43], [3.04, 9.37, 25.42], [0.59, 3.53, 23.93], [1.52, 1.03, 23.93], [3.06, 3.53, 23.04], [8.93, 1.01, 23.06], [1.52, 2.03, 21.6], [0.62, 9.4, 21.4], [8.96, 2.11, 20.78], [3.12, 9.5, 20.54], [6.39, 1.97, 30.97], [5.52, 9.41, 31.02], [3.95, 1.95, 30.32], [7.98, 9.33, 30.24], [5.48, 3.5, 28.64], [6.44, 1.0, 28.7], [7.96, 3.5, 27.82], [3.97, 1.05, 27.81], [6.45, 1.98, 26.31], [5.51, 9.38, 26.3], [3.97, 2.0, 25.43], [7.97, 9.37, 25.42], [5.51, 3.51, 23.93], [6.45, 1.03, 23.9], [7.98, 3.47, 23.08], [3.99, 1.03, 23.04], [6.44, 1.99, 21.54], [5.52, 9.4, 21.44], [3.92, 2.1, 20.73], [7.99, 9.48, 20.66]], "largest_force_eV_per_A": 0.016}, "run_times": ["structure search with the learned potential PET-MAD and D3 (152 atoms): 164 s on 16 vCPUs (AMD EPYC).", "r²SCAN+rVV10 relaxation of a slab in our DFT code, 5 runs (72 to 152 atoms): 29 to 475 s each on 16 vCPUs (AMD EPYC, Intel Xeon).", "r²SCAN+rVV10 single point of a slab in our DFT code, 5 runs (72 to 152 atoms): 59 to 454 s each on 16 vCPUs (AMD EPYC, Intel Xeon)."]}